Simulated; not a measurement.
{"formula": "TiCrSi", "space_group": "P-62m", "property": "plasma frequency and Fermi velocity", "method": {"name": "r²SCAN", "program": "The DFT code and BoltzTraP2 26.3.1", "known_error": "In our tests on 28 metals, its plasma frequencies missed the measured ones by 13% in the median and were mostly too high, most of all in the magnets Fe and FeSn, at 1.7 and 2.6 times the measured."}, "notes": ["BoltzTraP2 interpolated the bands from 360 irreducible k-points. The sums over the Fermi surface are at 300 K, without spin–orbit coupling. The plasma frequency is Drude's, unscreened. All electrons are taken to have one mean free path λ, which isn't calculated. Correlations that make electrons heavier are left out.", "These are the figures of the magnetic order that is given, and can change much with that order.", "The remaining notes are on the crystal's structure and ground state.", "r²SCAN puts the magnetic metals Cr, Fe and Co too low in energy beside many of their compounds, so one that has been made can seem unstable, most of all where that element is among its competing phases.", "r²SCAN can give a metal moments that are too large, or that the real one lacks, and can choose the wrong order."], "values": {"plasma_frequency_eV": 1.44, "rms_fermi_velocity_1e5_m_per_s": 1.99, "resistivity_times_mean_free_path_1e-16_ohm_m2": 56.4, "lowest_plasma_frequency_eV": 1.12, "highest_plasma_frequency_eV": 1.93, "resistivity_times_mean_free_path_along_best_axis_1e-16_ohm_m2": 37.1, "resistivity_times_mean_free_path_along_worst_axis_1e-16_ohm_m2": 76.4, "spin_polarisation_of_current_percent": 13}, "structure": {"cell": {"a": 6.585, "c": 3.319}, "sites": [["Ti", "3f", 0.4066, 0, 0], ["Cr", "3g", 0.7456, 0, 0.5], ["Si", "1a", 0, 0, 0], ["Si", "2d", "1/3", "2/3", 0.5]], "relaxed_in": "r²SCAN", "starting_structure": "a calculated one from the Open Quantum Materials Database"}, "ground_state": {"method": "r²SCAN", "program": "dft", "energy_above_hull_meV_per_atom": 1, "magnetic_order": "ferromagnetic"}, "notes_on_the_results": {"notes": ["The plasma frequency is 1.12 eV in the ab plane and 1.93 along c, with a root mean square of 1.44.", "The resistivity times λ is 76.4 × 10⁻¹⁶ Ω m² in the ab plane and 37.1 along c, with a harmonic mean of 56.4.", "The mean plasma frequency is 1.08 eV for the majority spin and 0.95 eV for the minority spin, which add in squares. In these sums the two spins have 0.06 and 0.22 states per eV and atom, with root-mean-square velocities of 3.35 and 1.47 × 10⁵ m/s. With one relaxation time, the current's spin polarisation is 13%, in favour of the majority spin."]}, "run_times": {"this_property": ["r²SCAN single point with band energies, 5 runs (9 atoms, 960 k-points, spin-polarised): from 18 s (bands at 64 k-points) to 30 s (bands at 320 k-points) on 16 vCPUs (AMD EPYC), summing to 2.1 min.", "BoltzTraP2, band interpolation and Boltzmann transport, 3 runs (9 atoms, 13 bands): from 4 s (64 irreducible k-points) to 7 s (360 irreducible k-points) on 4 vCPUs (Intel Xeon), summing to 16 s.", "Together these used 35 vCPU-minutes."]}}